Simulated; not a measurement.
{"formula": "Mg4Pd2InAl", "space_group": "P-6m2", "property": "relaxed structure and formation energy", "method": {"name": "r²SCAN", "program": "dft", "known_error": "On alloys and other crystals with few anions or none in our tests, it missed measured formation enthalpies by 0.05 eV per atom and volumes by 1.5% on average. Its competing phases and elements may have used any of our builds. Put on one zero, their energies agreed within 0.13 meV per atom in nine of ten, but about one magnetic run in fifty ended in another state."}, "notes": ["A learned potential took the relaxation's first steps, and DFT finished it. No distortion of lower symmetry was looked for, except any that an order of spins or orbitals brings, so the crystal may be unstable against one.", "The hull is built from a list of measured and predicted phases of these elements, in the same method. Most of those were relaxed by a learned potential and then loosely by DFT, which in a few left the potential's cell as it was.", "In our tests the cohesive energies of 22 transition metals missed by 0.4 eV per atom on average, and a compound carries its elements' errors in proportion.", "The states at the Fermi level are averaged over about 0.1 eV.", "A label such as Mg1 counts that element's sites, in the structure's order.", "Our list of phases has no other structure of this formula, so none was compared."], "values": {"formation_energy_eV_per_atom": -0.465, "energy_above_hull_meV_per_atom": 54, "cohesive_energy_eV_per_atom": 3.09, "band_gap_eV": 0.0, "states_at_fermi_level_per_eV_per_atom": 0.32, "unenhanced_sommerfeld_coefficient_mJ_per_K2_per_mol_of_atoms": 0.74, "density_g_per_cm3": 4.95, "volume_Å3_per_atom": 18.95, "magnetic_order": "none", "dimensions_of_bonding": 3, "is_polar": false, "nearest_neighbours_Å": {"Pd–Al": 2.61, "Pd–In": 2.61, "Mg–Pd": 2.79}, "neighbours": {"Mg1": "4 Pd (1 at 2.84 and 3 at 2.98 Å), 4 Mg (1 at 2.86 and 3 at 2.95 Å) and 3 Al at 2.98 Å", "Mg2": "4 Pd (1 at 2.79 and 3 at 3.00 Å), 4 Mg (3 at 2.95 and 1 at 2.96 Å) and 3 In at 3.00 Å", "Pd1": "3 In at 2.61 Å and 8 Mg (2 at 2.84 and 6 at 3.00 Å)", "Pd2": "3 Al at 2.61 Å and 8 Mg (2 at 2.79 and 6 at 2.98 Å)", "In": "3 Pd at 2.61 Å and 6 Mg at 3.00 Å", "Al": "3 Pd at 2.61 Å and 6 Mg at 2.98 Å"}, "lowest_mixture_of_other_formulas": [{"formula": "Mg3Pd2Al", "space_group": "Fd-3m", "share_of_atoms": 0.75, "formation_energy_eV_per_atom": -0.647, "structure_is_by_analogy": true}, {"formula": "MgIn", "space_group": "P4/mmm", "share_of_atoms": 0.25, "formation_energy_eV_per_atom": -0.136, "structure_is_from": "the Materials Project"}], "energy_above_that_mixture_meV_per_atom": 54}, "structure": {"cell": {"a": 4.528, "c": 8.536}, "sites": [["Mg", "2g", 0, 0, 0.3326], ["Mg", "2h", "1/3", "2/3", 0.1732], ["Pd", "1a", 0, 0, 0], ["Pd", "1d", "1/3", "2/3", 0.5], ["In", "1e", "2/3", "1/3", 0], ["Al", "1f", "2/3", "1/3", 0.5]], "relaxed_in": "r²SCAN", "before_relaxation": {"source": "a calculated one from the Open Quantum Materials Database", "space_group": "P-6m2", "cell": {"a": 4.538, "c": 8.531}, "sites": [["Mg", "2g", 0, 0, 0.3315], ["Mg", "2h", "1/3", "2/3", 0.1746], ["Pd", "1a", 0, 0, 0], ["Pd", "1d", "1/3", "2/3", 0.5], ["In", "1e", "2/3", "1/3", 0], ["Al", "1f", "2/3", "1/3", 0.5]]}}, "notes_on_the_results": {"notes": ["The formation energy is relative to hcp Mg, fcc Pd (ferromagnetic in r²SCAN, unlike the real metal; the moments lower that metal by about 10 meV per Pd atom), tetragonal In and fcc Al.", "No moments survive from a start with parallel spins."]}, "run_times": {"relaxation_and_ground_state": ["The learned potential PET-MAD, first guess at the structure, which DFT may not use (8 atoms): 15 s on 4 vCPUs (AMD EPYC).", "r²SCAN single point, 4 runs (8 atoms): from 13 s (256 k-points, light settings) to 29 s (726 k-points) on 4 vCPUs (Intel Xeon), summing to 77 s.", "r²SCAN relaxation (8 atoms, 320 k-points, 5 steps): 23 s on 4 vCPUs (Intel Xeon).", "r²SCAN single point with band energies (8 atoms, 405 k-points, bands at 147 k-points): 47 s on 4 vCPUs (Intel Xeon).", "Together these used 11 vCPU-minutes."]}}